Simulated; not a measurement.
{"fragment": "CH3N(C)CH2CH2NC", "formula": "C5H7N2", "face": "CoAl(110)", "about": "Part of a network of reactions for the thermal atomic layer deposition of CoAl on itself. The slab was cut from the crystal at rev-vdW-DF2's lattice (a = 2.839 Å), and is 6.2 Å thick, with its lowest 50% of atoms held and Al and Co outermost. It's the face that NiAl and RhAl have lowest in rev-vdW-DF2, and its surface energy is 5% above that of CoAl's own lowest, (210), at the middle of the film's range of chemical potentials. In rev-vdW-DF2's tests of this slab with Cl, CO and an adatom, a finer k-mesh than the energies' moved an energy of adsorption by up to 0.02 eV (0.8%), a wider cell (where the site was the same) by 0.006 eV (0.3%), and more held layers by 0.04 eV (1.9%), where the percentages are of those energies' mean size. The clean slab has no moment in rev-vdW-DF2, but r²SCAN+rVV10 has a magnetic state that is 41 meV an atom lower, which isn't used.", "method": "Plane-wave PAW DFT. rev-vdW-DF2 made the structures and vibrations, from starts that learned potentials proposed, and r²SCAN+rVV10, optB88-vdW and RPBE are single points on those structures. optB88-vdW is close kin to rev-vdW-DF2, so their agreement shows little, and RPBE has no dispersion, so it binds large fragments too weakly. A star marks what is adsorbed. Each fragment is alone in its cell on a clean face, where a film that grows is crowded and rough. Energies are electronic, with no zero-point energy unless they say so. The slab is Al32Co32, with its lowest 32 atoms held, in a cell of 0.91 nm² by 25 Å, with a dipole correction. Its k-mesh is 2×2 shifted for structures and 3×3 shifted for energies, which are extrapolated from a Gaussian smearing of 0.2 eV. Each energy had a search for lower electronic states. rev-vdW-DF2's also tested for a magnet, and the other methods have spin only where it found one. Free molecules and solids were relaxed in rev-vdW-DF2 too, in cells and meshes of their own, and each method has one cutoff for them and the slab. Atoms count as bonded within 1.22 times the sum of their covalent radii plus 0.1 Å, and hollows of different stacking aren't told apart. Wavenumbers are with the slab held still, so by the reduced mass the stretch of a bond to one of its atoms is too low, by up to about half where that atom is much the lighter.", "search": "The learned potential PET-MAD relaxed 112 starts, which were made by docking it at random sites. It then tried 96 changes to the lowest. Another learned potential relaxed 144 more starts. DFT relaxed 5 of the proposed structures.", "known_errors": ["Against 9 binding energies of H, O and small molecules on Ru, Rh and Ir, derived from measurements, the mean absolute error was 0.33 eV (29% of the mean size) in rev-vdW-DF2, 0.49 (43%) in r²SCAN+rVV10, 0.33 (29%) in optB88-vdW and 0.29 (25%) in RPBE. In rev-vdW-DF2, all of them were too strong. RPBE's error is mostly that of NH₃ and two alkanes, which it binds too weakly or not at all. In rev-vdW-DF2, 7 differences between them of over 0.2 eV (0.61 on average) were 25% off, and 100% had the right sign. So rev-vdW-DF2 missed our pass mark (0.2 eV and 25%, with differences under 50% off and 85% right in sign). Trends between faces are barely tested. No measured case had a halogen, a precursor or a large ligand, or was on Mo or a compound.", "A random 75 early fragments were searched again, about three times as hard and from another seed. In rev-vdW-DF2 that found a state over 0.1 eV lower (3% of a mean formation energy) in 6 of them, by at most 0.8 eV. The larger ones among them had had about 50 to 65 starts on PET-MAD, where later ones have 112."], "first_starts_that_became_something_else_on_PET-MAD": {"cyclo[CCN(CH3)CH2CH2N]*": 4}, "formation_energy_eV": {"reaction": "5 CH4(g) + 2 NH3(g) → CH3N(C)CH2CH2NC* + 9.5 H2(g)", "rev-vdW-DF2": 4.86, "r²SCAN+rVV10": 5.47, "optB88-vdW": 4.84, "RPBE": 6.96, "range": "2.12 eV, 38% of their mean size (0.63 eV without RPBE)", "signs": "agree"}, "in_rev-vdW-DF2": {"bonded": "C to 1 Co; C to 1 Al and 2 Co", "bonds_to_the_slab_Å": {"C1–Co(s)": [1.76], "C10–Co(s)": [1.85, 1.86], "C10–Al(s)": [2.3]}, "own_bonds_Å": {"C1–N2": 1.2, "N2–C3": 1.43, "C3–C6": 1.54, "C6–N9": 1.46, "N9–C10": 1.34, "N9–C11": 1.46}, "bader_charge_e": -0.87, "bader_charges_e": {"C1": 0.55, "N2": -1.38, "C3": 0.44, "C6": 0.34, "N9": -1.11, "C10": -0.22, "C11": 0.31}, "work_function_eV": {"clean": 5.0, "with_it": 3.49}, "d_band_centre_of_the_bonded_atoms_when_clean_eV": -0.72, "largest_move_of_a_slab_atom_Å": 0.17, "wavenumbers_cm-1": "63 66 95 103 129 222 250 274 280 351 376 392 428 468 553 630 800 841 932 1011 1022 1083 1088 1165 1214 1239 1317 1330 1360 1402 1416 1426 1436 1461 1971 2910 2913 2926 2954 2975 2987 3034", "poses_and_their_eV_above_it_on_the_structures_mesh": [["C to 1 Co; C to 1 Al and 2 Co", 0.0], ["C to 1 Al and 2 Co (×2); N to 1 Co", 0.08], ["C to 1 Al and 2 Co (×2); N to 1 Al and 1 Co", 0.14], ["C to 1 Co; C to 2 Al and 2 Co", 0.16], ["C to 1 Al and 2 Co (×2)", 0.16]], "structure_Å": "C1 0.00 0.00 1.63; N2 0.24 -0.24 2.79; C3 1.07 -0.79 3.80; H4 1.54 0.03 4.37; H5 0.44 -1.35 4.51; C6 2.20 -1.69 3.25; H7 2.81 -2.02 4.11; H8 2.84 -1.12 2.56; N9 1.72 -2.86 2.52; C10 1.91 -3.00 1.19; C11 0.95 -3.84 3.29; H12 1.42 -4.00 4.27; H13 -0.09 -3.49 3.44; H14 0.92 -4.78 2.72; Co(s) -0.37 0.33 -0.06; Al(s) 0.35 -1.97 -0.14; Co(s) 2.81 -2.08 -0.14; Co(s) 1.34 -4.21 -0.10"}, "run_times": ["a search for a fragment's poses with the learned potential PET-MAD (78 atoms): 558 s on 16 vCPUs (Intel Xeon).", "relaxations with a learned potential, and not DFT (78 atoms): 41 s on one shared H100.", "rev-vdW-DF2 relaxation of a slab, 6 runs (64 to 78 atoms): 17 to 158 s each on 16 vCPUs (AMD EPYC, Intel Xeon).", "rev-vdW-DF2 single point on a slab, with a search for lower electronic states, 4 runs (64 to 78 atoms): 11 to 1,026 s each on 16 vCPUs (AMD EPYC, Intel Xeon).", "r²SCAN+rVV10 single point on a slab, with a search for lower electronic states, 2 runs (64 to 78 atoms): 66 to 115 s each on 16 vCPUs (AMD EPYC).", "optB88-vdW single point on a slab, with a search for lower electronic states, 2 runs (64 to 78 atoms): 23 to 33 s each on 16 vCPUs (AMD EPYC).", "RPBE single point on a slab, with a search for lower electronic states, 2 runs (64 to 78 atoms): 18 to 45 s each on 16 vCPUs (AMD EPYC).", "rev-vdW-DF2 force constants of an adsorbate by finite differences in the DFT code, 3 runs (78 atoms): 308 to 470 s each on 16 vCPUs (AMD EPYC, Intel Xeon)."]}